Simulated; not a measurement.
{"formula": "C26H26Cl4P2W", "space_group": "P-1", "property": "Bader charges", "method": {"name": "r²SCAN+rVV10, with Bader's analysis of the density", "program": "our DFT code", "known_error": "In our tests on over 100 crystals, our DFT code's and VASP's mean charges of an element differed by 0.01 e in the median, and by about 0.3 e at most, in perchlorates, where our DFT code's match a calculation with all the electrons."}, "notes": ["Sites are numbered by element in the order of the structure's list, and are given only where an element's atoms differ by 0.05 e or more.", "A Bader charge is not an oxidation state: in a salt it's usually smaller, and in an alloy it also counts how the atoms share the space.", "Our own script averages the atoms' charges, and gives any maximum of the density on a bond between two like atoms of a non-metal or metalloid to those atoms.", "The values leave out spin–orbit coupling.", "The remaining notes are on the crystal's structure and ground state.", "Without a U, the gap in r²SCAN+rVV10 of a compound with moments on an open d shell can be several times too narrow.", "The magnetic orders were compared without spin–orbit coupling, which is strong on W, and can change which is lowest.", "r²SCAN+rVV10 can choose the wrong magnetic order, or give one to a crystal that really has none."], "caution": "The crystal's structure or ground state is in some doubt; see the notes after the results.", "structure": {"cell": {"a": 8.717, "b": 9.428, "c": 9.711, "alpha": 66.83, "beta": 89.39, "gamma": 62.9}, "sites": [["W", "1a", 0, 0, 0], ["C", "2i", 0.0736, 0.4234, 0.8193], ["C", "2i", 0.0754, 0.7152, 0.4039], ["C", "2i", 0.1265, 0.5398, 0.8251], ["C", "2i", 0.1778, 0.2936, 0.7717], ["C", "2i", 0.259, 0.9775, 0.5757], ["C", "2i", 0.2802, 0.9901, 0.712], ["C", "2i", 0.2841, 0.5278, 0.7844], ["C", "2i", 0.3342, 0.2841, 0.7289], ["C", "2i", 0.3865, 0.401, 0.7349], ["C", "2i", 0.3997, 0.8553, 0.5422], ["C", "2i", 0.4162, 0.2411, 0.2211], ["C", "2i", 0.4434, 0.8781, 0.8144], ["C", "2i", 0.4379, 0.2525, 0.3574], ["P", "2i", 0.1027, 0.1447, 0.7636], ["H", "2i", 0.0476, 0.5685, 0.1463], ["H", "2i", 0.0337, 0.6479, 0.5035], ["H", "2i", 0.0452, 0.6396, 0.8626], ["H", "2i", 0.1229, 0.7936, 0.428], ["H", "2i", 0.1345, 0.0632, 0.4939], ["H", "2i", 0.1832, 0.6175, 0.3777], ["H", "2i", 0.2904, 0.3249, 0.1413], ["H", "2i", 0.3267, 0.6164, 0.7923], ["H", "2i", 0.3276, 0.3449, 0.3856], ["H", "2i", 0.3809, 0.8473, 0.436], ["H", "2i", 0.4166, 0.1841, 0.6925], ["H", "2i", 0.4613, 0.885, 0.9215], ["H", "2i", 0.5094, 0.3906, 0.7028], ["Cl", "2i", 0.1784, 0.0307, 0.1541], ["Cl", "2i", 0.2315, 0.7174, 0.0515]], "relaxed_in": "r²SCAN+rVV10", "starting_structure": "a measured one from the Crystallography Open Database"}, "values": {"mean_charges_e": {"W": 1.86, "C": -0.18, "P": 1.76, "H": 0.06, "Cl": -0.58}, "charges_of_unlike_sites_e": {"C1": -0.05, "C2": -0.68, "C3": -0.05, "C4": -0.66, "C5": -0.04, "C6": -0.67, "C7": -0.03, "C8": -0.04, "C9": -0.03, "C10": -0.03, "C11": -0.02, "C12": -0.03, "C13": -0.04}, "mean_basin_volumes_Å3": {"W": 13.7, "C": 11.7, "P": 11.0, "H": 6.6, "Cl": 29.8}}, "ground_state": {"method": "r²SCAN+rVV10", "program": "our DFT code", "energy_above_hull_meV_per_atom": 128, "magnetic_order": "ferromagnetic", "kind_of_order_is_decided_in_this_method": false}, "notes_on_the_results": {"notes": ["The remaining notes are on the crystal's structure and ground state.", "The magnetic order is undecided, since the lowest states are too close to rank with confidence. The spins lie 8.7 Å or more apart and hardly couple, so they would be paramagnetic at all but the lowest temperatures."]}, "run_times": {"this_property": ["Our DFT code, r²SCAN+rVV10 single point with Bader charges (59 atoms, 80 k-points, spin-polarised): 2.0 min on 16 vCPUs (Intel Xeon)."]}}